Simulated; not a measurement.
{"formula": "V6GeSi", "space_group": "Pm-3", "property": "optical response and colour of a metal", "method": {"name": "r²SCAN", "program": "dft", "known_error": "In our tests on 21 metals, its reflectance near 633 nm missed the measured one by 4 percentage points in the median, but by 19 to 28 in copper, TiN and AuAl₂, and in an earlier test by 38 in VN."}, "notes": ["The spectrum is that of independent particles, without local fields or spin–orbit coupling. The free electrons' damping isn't calculated, but taken as 0.1 eV. The transitions between bands are smeared by 0.1 eV, and their lifetimes, which would smooth peaks and dips, are left out.", "A reflectance is a flat surface's at normal incidence, and the colour is that of its mirror reflection in daylight. They and ε are means over polarisations. The film is free-standing and has that mean ε, and the sunlight is AM1.5G. The sphere is far smaller than the wavelength, and a value for a range is a mean over photon energy. The dip is the lowest clear local minimum from 390 to 750 nm, and its place is only rough.", "These are the figures of the magnetic order that is given, and can change much with that order. The plasma energy and colour can be far off if the moments are false.", "The lowest plasmon is taken as the first energy at which ε₁ rises through zero with an ε₂ under 2, or under 5 if that zero is sharp. The strongest peak of energy loss can lie far higher. Over 8 eV ε₁ often grazes zero, so the plasmon can be many eV wide, and another zero could have counted. Its energy hasn't been tested against measurement."], "caution": "The crystal's structure or ground state is in some doubt; see the notes after the results.", "structure": {"cell": {"a": 4.706}, "sites": [["V", "6f", 0.2561, 0, 0.5], ["Ge", "1a", 0, 0, 0], ["Si", "1b", 0.5, 0.5, 0.5]], "relaxed_in": "r²SCAN", "starting_structure": "a calculated one from the Materials Project"}, "values": {"unscreened_plasma_energy_of_free_electrons_eV": 3.43, "lowest_plasmon_eV": 20.01, "interband_onset_eV": null, "reflectance_percent": {"450 nm": 59, "550 nm": 59, "633 nm": 60, "650 nm": 59}, "permittivity_at_633_nm": {"ε1": 2.8, "ε2": 32}, "dip_in_reflectance": {"wavelength_nm": 400, "reflectance_percent": 57}, "interband_ε2": {"0.5 eV": 77, "0.75 eV": 47, "1 eV": 40, "1.25 eV": 45, "1.5 eV": 33, "2 eV": 32, "3 eV": 20, "5 eV": 8.0}, "colour_CIELAB": {"L*": 81, "a*": 1, "b*": 1, "C*": 1}, "sunlight_absorbed_by_an_opaque_piece_percent": 38, "daylight_through_a_10_nm_film_percent": 15, "absorption_of_a_small_sphere_in_water_um2_per_um3": {"400 to 700 nm": 10, "700 to 1350 nm": 3.8}, "mean_interband_ε2_from_800_to_2500_nm": 45}, "ground_state": {"method": "r²SCAN", "program": "dft", "energy_above_hull_meV_per_atom": 0, "magnetic_order": "ferromagnetic", "kind_of_order_is_decided_in_this_method": false}, "notes_on_the_results": {"notes": ["The DFT code found the electrons' ground state again for the spectrum, with its own PAW datasets, at the structure that an earlier build had relaxed. Its warning of lost_moment is only that some moments ended smaller than they began. We checked that they keep the ground state's order, and roughly its sizes. The spectrum's ε₁ includes, at each photon energy, the part from the empty bands above those that are summed, and from the atoms' cores where their datasets allow that.", "The mean ε₁ first rises through zero at 0.87 eV, but with an ε₂ of 44 that is too damped to count as a plasmon. The lowest zero that is sharp, or has little loss, is the plasmon at 20.01 eV.", "Up to 8 eV, the mean ε₂ of the transitions between bands has a local peak of 8.5 at 7.2 eV. It is already over 1 at 0.3 eV, the lowest energy that is looked at, so no onset is given. A clear window, in which it stays under 1 just above the plasmon, is looked for only where the plasmon lies under 5 eV.", "The absorption of a small sphere of it in water has no strong, clear peak between 0.5 and 5 eV, but rises to 63 μm² per μm³ by 5 eV. The sphere's plasmon needs ε₁ near −3.5 and a small ε₂.", "ε₁ only grazes zero at the plasmon of 20.01 eV, so a small change in ε₁ would remove that crossing. At energies just above the plasmon it stays under 0.03, and it turns negative again at 20.49 eV. Its widest positive stretch after that is from 20.69 eV to the spectrum's end, at 24.00 eV.", "The remaining notes are on the crystal's structure and ground state.", "The magnetic order is undecided, since the lowest states are too close to rank with confidence. DFT often gives a metal weak moments that the real one lacks, so this one's may not be real."]}, "run_times": {"this_property": ["r²SCAN single point with independent-particle optics (8 atoms, 864 k-points, 67 empty bands, k·p interpolation between the k-points, spin-polarised): 63 s on 16 vCPUs (Intel Xeon)."]}}